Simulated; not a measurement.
{"formula": "Na3PaNb2N6", "space_group": "C2/m", "property": "relaxed structure and formation energy", "method": {"name": "r²SCAN", "program": "dft", "known_error": "On compounds of Pa to Cm in our tests, with or without rVV10, it missed over 50 measured formation enthalpies by 0.07 to 0.08 eV per atom and 147 volumes by 2.2% on average. Its competing phases and elements may have used any of our builds. Put on one zero, their energies agreed within 0.13 meV per atom in nine of ten, but about one magnetic run in fifty ended in another state."}, "notes": ["A learned potential took the relaxation's first steps, and DFT finished it. No distortion of lower symmetry was looked for, except any that an order of spins or orbitals brings, so the crystal may be unstable against one.", "The values with spin–orbit coupling rest on a further run, with no atom moved. All the others leave it out. With Pa to Cm we haven't tested the coupling's effect on the formation energy against measurement, and it can differ much between functionals and between programs.", "The hull is built from a list of measured and predicted phases of these elements, in the same method. Most of those were relaxed by a learned potential and then loosely by DFT, which in a few left the potential's cell as it was.", "In our tests the cohesive energies of 22 transition metals missed by 0.4 eV per atom on average, and a compound carries its elements' errors in proportion.", "In our tests the cohesive energies of Th to Cm missed by up to 1 eV per atom.", "A label such as Na1 counts that element's sites, in the structure's order.", "The formation energy is relative to bcc Na, tetragonal Pa, bcc Nb and N₂ molecules.", "Our list of phases has no other structure of this formula, so none was compared.", "Few compounds of Pa have been made, so a missing competing phase is likelier than usual.", "Protactinium has no stable isotope, so this crystal is radioactive.", "The gap in r²SCAN is typically 20 to 30% too narrow, by our tests."], "structure": {"cell": {"a": 14.714, "b": 3.254, "c": 6.827, "beta": 106.24}, "sites": [["Na", "2a", 0, 0, 0], ["Na", "4i", 0.3271, 0, 0.6652], ["Pa", "2c", 0, 0, 0.5], ["Nb", "4i", 0.3312, 0, 0.1518], ["N", "4i", 0.1576, 0, 0.6308], ["N", "4i", 0.1809, 0, 0.0542], ["N", "4i", 0.4783, 0, 0.259]], "relaxed_in": "r²SCAN", "before_relaxation": {"source": "a calculated one from the Alexandria database", "space_group": "C2/m", "cell": {"a": 14.844, "b": 3.279, "c": 6.892, "beta": 106.57}, "sites": [["Na", "2a", 0, 0, 0], ["Na", "4i", 0.3273, 0, 0.6651], ["Pa", "2c", 0, 0, 0.5], ["Nb", "4i", 0.3313, 0, 0.1518], ["N", "4i", 0.1571, 0, 0.6299], ["N", "4i", 0.1804, 0, 0.0555], ["N", "4i", 0.4791, 0, 0.2616]]}}, "values": {"formation_energy_eV_per_atom": -1.095, "energy_above_hull_meV_per_atom": 49, "cohesive_energy_eV_per_atom": 5.36, "band_gap_eV": 1.51, "gap_is_direct": false, "least_direct_gap_eV": 1.68, "density_g_per_cm3": 6.03, "volume_Å3_per_atom": 13.08, "magnetic_order": "none", "formation_energy_with_spin_orbit_eV_per_atom": -1.105, "band_gap_with_spin_orbit_eV": 1.48, "least_direct_gap_with_spin_orbit_eV": 1.66, "dimensions_of_bonding": 3, "is_polar": false, "nearest_neighbours_Å": {"Nb–N": 2.08, "Pa–N": 2.24, "Na–N": 2.44}, "neighbours": {"Na1": "6 N (4 at 2.49 and 2 at 2.58 Å) [NaN₆ octahedron, angles 77 to 103°]", "Na2": "6 N at 2.44 to 2.76 Å [NaN₆ octahedron, uneven bonds, angles 76 to 103°]", "Pa": "6 N (2 at 2.24 and 4 at 2.27 Å), 2 Pa at 3.25 Å and 4 Nb at 3.34 Å [PaN₆ octahedron, angles 78 to 102°]", "Nb": "6 N (1 at 2.08, 3 at 2.12 and 2 at 2.18 Å), 4 Nb (2 at 3.14 and 2 at 3.25 Å), 5 Na (1 at 3.30, 2 at 3.36 and 2 at 3.37 Å) and 2 Pa at 3.34 Å [NbN₆ octahedron, angles 82 to 100°]", "N1": "2 Nb at 2.18 Å, 1 Pa at 2.24 Å and 3 Na (1 at 2.44 and 2 at 2.65 Å)", "N2": "3 Nb at 2.12 Å and 3 Na (2 at 2.54 and 1 at 2.58 Å)", "N3": "1 Nb at 2.08 Å, 2 Pa at 2.27 Å and 3 Na (2 at 2.49 and 1 at 2.76 Å)"}, "shortest_distances_of_other_pairs_Å": {"Na–Na": 3.16, "Na–Pa": 3.41}, "lowest_mixture_of_other_formulas": [{"formula": "NaNbN2", "space_group": "P2/c", "share_of_atoms": 0.667, "formation_energy_eV_per_atom": -0.998, "structure_is_from": "our own calculations"}, {"formula": "NaPaN2", "space_group": "R-3m", "share_of_atoms": 0.333, "formation_energy_eV_per_atom": -1.435, "structure_is_from": "OQMD"}], "energy_above_that_mixture_meV_per_atom": 49}, "notes_on_the_results": {"notes": ["Through its 6 N, Na1 shares edges with 6 Na, 2 Pa and 4 Nb, and corners with 4 Pa and 2 Nb. Through its 6 N, Na2 shares edges with 6 Na, 2 Pa and 4 Nb, and corners with 1 Pa and 5 Nb. Through its 6 N, Pa shares edges with 6 Na, 2 Pa and 4 Nb, and corners with 6 Na. Through its 6 N, Nb shares edges with 6 Na, 2 Pa and 4 Nb, and corners with 6 Na.", "No moments survive from a start with parallel spins.", "The band gap is indirect, from a point near k = (0.04, 0.19, −0.04) to the zone-boundary point k = (0, 0, 0.5). The least direct gap lies at Γ. Here k is in the reciprocal axes of the conventional cell."]}, "run_times": {"relaxation_and_ground_state": ["The learned potential PET-MAD, first guess at the structure, which DFT may not use (12 atoms): 13 s on 4 vCPUs (AMD EPYC).", "r²SCAN single point, 3 runs (12 atoms): from 6 s (36 k-points) to 18 s (288 k-points) on 4 vCPUs (Intel Xeon), summing to 42 s.", "r²SCAN relaxation (12 atoms, 64 k-points, 10 steps): 25 s on 4 vCPUs (Intel Xeon).", "r²SCAN single point with band energies (12 atoms, 64 k-points, bands at 148 k-points): 20 s on 16 vCPUs (Intel Xeon).", "r²SCAN single point with band energies, 2 runs (12 atoms, 64 k-points): 11 s (bands at 11 k-points) and 13 s (bands at 44 k-points) on 4 vCPUs (Intel Xeon).", "r²SCAN+SOC single point with band energies (12 atoms, 36 k-points, bands at 10 k-points): 11 s on 16 vCPUs (Intel Xeon).", "Together these used 15 vCPU-minutes."]}}